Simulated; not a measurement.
{"material": "amorphous ScSmO₃ on GaN", "family": "amorphous insulators on GaN and silicon carbide", "design": {"channel": "GaN", "host": "Sc", "guest": "Sm", "share": 0.5, "nitrogen": 0}, "what": "one periodic stack of amorphous ScSmO₃ and GaN(0001), with two interfaces", "formula": "Ga120Sc21Sm21H18N120O72", "method": "Quenched from the melt with the learned potential PET-MAD, and partly relaxed in r²SCAN (our DFT code) with the channel's inner planes held. The barriers use this stack's line-up, HSE06 edges for the channel, and dielectric-dependent PBE0 edges for the vibrating glass. The channel is two mirrored halves, whose backs are capped with hydrogen and face each other across a gap.", "check_against_measurements": {"summary": "Barriers for holes were compared with 18 photoemission values from three groups, mostly of simple oxides on GaN. A change of insulator within one group's values was 0.63 eV off, against 1.03 eV for predicting no change, but among the metal oxides alone it was hardly better than predicting no change. Barriers for electrons failed the same check (1.6 eV off, no better than no change), and oxynitrides, the interface's own dipole and the other properties are unchecked.", "properties": {"barrier for holes": {"bar": "missed, with an error in a change of 0.63 eV, where 0.5 was allowed and predicting no change gives 1.03", "least_change_taken_as_resolved": "0.65 eV"}}, "failed": {"barrier for electrons": "an error in a change of 1.63 eV, against a bar of 0.50 and 1.60 for predicting no change"}}, "known_limit": "Against 12 measured cases on GaN and SiC, ten of this method's conduction edges were within about 0.8 eV, as often high as low. MgO's was about 3 eV too low, and that of an oxide of Al and Ti 1.5 eV too high. So a change in the barrier for electrons between insulators was no better than predicting none. Where our DFT code holds a lanthanide's 4f shell in the core, it uses pslibrary's PAW files with an added f projector. That projector was set by agreement with VASP, so a repeat in VASP isn't wholly independent.", "caveats": ["The learned potential treated Sm as Y. DFT has Sm with its 4f shell in the core, so the edges leave out any 4f levels.", "By our own rule, a cell is partly crystallised if its cations' strongest Bragg peak is over half a perfect crystal's. Glassy ones have 0.15 to 0.4 of it, and some lie between.", "The hybrid's gaps of these glasses can miss those of real films by about 2 eV either way. Silica's is 9.9 eV against a measured 8.9 (Afanas'ev and Stesmans, 2000), and MgO's barriers on GaN are 2.3 eV for holes and 0.1 for electrons, against a measured 1.2 and 2.8 (Supardan and colleagues, 2019)."], "quench_ps": 13.8, "partly_crystallised": false, "strongest_bragg_peak_of_the_cations": 0.355, "barriers_ev": {"electrons": 1.204, "holes": 1.228}, "r2scan_gap_at_one_k_point_ev": 2.407, "largest_force_left_ev_angstrom": 0.45, "structure_from_learned_potential": {"lattice_angstrom": [[9.567, 5.524, 0.0], [-9.567, 5.524, 0.0], [0.0, 0.0, 45.119]], "sites_fractional": [["Ga", 0.0036, 0.4948, 0.6215], ["Ga", 0.1698, 0.8271, 0.6214], ["Ga", 0.0046, 0.9925, 0.6211], ["Ga", 0.1678, 0.3262, 0.622], ["Ga", 0.3366, 0.6576, 0.6216], ["Ga", 0.3327, 0.1568, 0.6221], ["Ga", 0.4987, 0.491, 0.6227], ["Ga", 0.6714, 0.8309, 0.6245], ["Ga", 0.5051, 0.9958, 0.6202], ["Ga", 0.6726, 0.33, 0.6219], ["Ga", 0.8345, 0.6613, 0.6208], ["Ga", 0.8361, 0.1644, 0.622], ["N", 0.1704, 0.6617, 0.6076], ["N", 0.3348, 0.9935, 0.6073], ["N", 0.1693, 0.1609, 0.6075], ["N", 0.3351, 0.492, 0.6074], ["N", 0.5043, 0.8267, 0.6082], ["N", 0.5014, 0.3257, 0.6086], ["N", 0.6659, 0.6615, 0.6087], ["N", 0.8366, 0.9958, 0.6086], ["N", 0.6705, 0.1632, 0.6068], ["N", 0.8372, 0.4964, 0.6073], ["N", 0.0028, 0.8258, 0.6071], ["N", 0.0033, 0.3295, 0.6075], ["Ga", 0.1671, 0.666, 0.5643], ["Ga", 0.3333, 0.9993, 0.5641], ["Ga", 0.1672, 0.1663, 0.5643], ["Ga", 0.3336, 0.4989, 0.5643], ["Ga", 0.5009, 0.8321, 0.5647], ["Ga", 0.5002, 0.3324, 0.5649], ["Ga", 0.6661, 0.6663, 0.5649], ["Ga", 0.8332, 0.9992, 0.5649], ["Ga", 0.6675, 0.1665, 0.5641], ["Ga", 0.8339, 0.4994, 0.5642], ["Ga", 0.0005, 0.8324, 0.564], ["Ga", 0.0005, 0.3328, 0.5643], ["N", 0.0, 0.5, 0.5501], ["N", 0.1667, 0.8333, 0.5501], ["N", 0.0, 0.0, 0.5501], ["N", 0.1667, 0.3333, 0.5501], ["N", 0.3333, 0.6667, 0.5501], ["N", 0.3333, 0.1667, 0.5501], ["N", 0.5, 0.5, 0.5501], ["N", 0.6667, 0.8333, 0.5501], ["N", 0.5, 0.0, 0.5501], ["N", 0.6667, 0.3333, 0.5501], ["N", 0.8333, 0.6667, 0.5501], ["N", 0.8333, 0.1667, 0.5501], ["Ga", 0.0, 0.5, 0.5067], ["Ga", 0.1667, 0.8333, 0.5067], ["Ga", 0.0, 0.0, 0.5067], ["Ga", 0.1667, 0.3333, 0.5067], ["Ga", 0.3333, 0.6667, 0.5067], ["Ga", 0.3333, 0.1667, 0.5067], ["Ga", 0.5, 0.5, 0.5067], ["Ga", 0.6667, 0.8333, 0.5067], ["Ga", 0.5, 0.0, 0.5067], ["Ga", 0.6667, 0.3333, 0.5067], ["Ga", 0.8333, 0.6667, 0.5067], ["Ga", 0.8333, 0.1667, 0.5067], ["N", 0.1667, 0.6667, 0.4925], ["N", 0.3333, 1.0, 0.4925], ["N", 0.1667, 0.1667, 0.4925], ["N", 0.3333, 0.5, 0.4925], ["N", 0.5, 0.8333, 0.4925], ["N", 0.5, 0.3333, 0.4925], ["N", 0.6667, 0.6667, 0.4925], ["N", 0.8333, 1.0, 0.4925], ["N", 0.6667, 0.1667, 0.4925], ["N", 0.8333, 0.5, 0.4925], ["N", 0.0, 0.8333, 0.4925], ["N", 1.0, 0.3333, 0.4925], ["Ga", 0.1667, 0.6667, 0.4492], ["Ga", 0.3333, 1.0, 0.4492], ["Ga", 0.1667, 0.1667, 0.4492], ["Ga", 0.3333, 0.5, 0.4492], ["Ga", 0.5, 0.8333, 0.4492], ["Ga", 0.5, 0.3333, 0.4492], ["Ga", 0.6667, 0.6667, 0.4492], ["Ga", 0.8333, 1.0, 0.4492], ["Ga", 0.6667, 0.1667, 0.4492], ["Ga", 0.8333, 0.5, 0.4492], ["Ga", 0.0, 0.8333, 0.4492], ["Ga", 1.0, 0.3333, 0.4492], ["N", 0.0, 0.5, 0.435], ["N", 0.1667, 0.8333, 0.435], ["N", 0.0, 0.0, 0.435], ["N", 0.1667, 0.3333, 0.435], ["N", 0.3333, 0.6667, 0.435], ["N", 0.3333, 0.1667, 0.435], ["N", 0.5, 0.5, 0.435], ["N", 0.6667, 0.8333, 0.435], ["N", 0.5, 0.0, 0.435], ["N", 0.6667, 0.3333, 0.435], ["N", 0.8333, 0.6667, 0.435], ["N", 0.8333, 0.1667, 0.435], ["Ga", 0.0, 0.5, 0.3916], ["Ga", 0.1667, 0.8333, 0.3916], ["Ga", 0.0, 0.0, 0.3916], ["Ga", 0.1667, 0.3333, 0.3916], ["Ga", 0.3333, 0.6667, 0.3916], ["Ga", 0.3333, 0.1667, 0.3916], ["Ga", 0.5, 0.5, 0.3916], ["Ga", 0.6667, 0.8333, 0.3916], ["Ga", 0.5, 0.0, 0.3916], ["Ga", 0.6667, 0.3333, 0.3916], ["Ga", 0.8333, 0.6667, 0.3916], ["Ga", 0.8333, 0.1667, 0.3916], ["N", 0.1667, 0.6667, 0.3774], ["N", 0.3333, 1.0, 0.3774], ["N", 0.1667, 0.1667, 0.3774], ["N", 0.3333, 0.5, 0.3774], ["N", 0.5, 0.8333, 0.3774], ["N", 0.5, 0.3333, 0.3774], ["N", 0.6667, 0.6667, 0.3774], ["N", 0.8333, 1.0, 0.3774], ["N", 0.6667, 0.1667, 0.3774], ["N", 0.8333, 0.5, 0.3774], ["N", 0.0, 0.8333, 0.3774], ["N", 1.0, 0.3333, 0.3774], ["H", 0.3333, 1.0, 0.3548], ["H", 0.1667, 0.1667, 0.3548], ["H", 0.3333, 0.5, 0.3548], ["H", 0.5, 0.8333, 0.3548], ["H", 0.6667, 0.6667, 0.3548], ["H", 0.6667, 0.1667, 0.3548], ["H", 0.8333, 0.5, 0.3548], ["H", 0.0, 0.8333, 0.3548], ["H", 1.0, 0.3333, 0.3548], ["Ga", 0.9965, 0.5029, 0.0002], ["Ga", 0.163, 0.8352, 0.9999], ["Ga", 0.9983, 0.0056, 0.9997], ["Ga", 0.1628, 0.3353, 0.9995], ["Ga", 0.3286, 0.6705, 0.0007], ["Ga", 0.3281, 0.1706, 0.9995], ["Ga", 0.4965, 0.5043, 0.9998], ["Ga", 0.6631, 0.8373, 0.0008], ["Ga", 0.4958, 0.0048, 1.0], ["Ga", 0.6629, 0.3383, 0.0008], ["Ga", 0.8309, 0.6705, 0.0], ["Ga", 0.8287, 0.1711, 0.0005], ["N", 0.1626, 0.6688, 0.0148], ["N", 0.3292, 0.004, 0.014], ["N", 0.1641, 0.1705, 0.0147], ["N", 0.3301, 0.5037, 0.0141], ["N", 0.4961, 0.8372, 0.014], ["N", 0.4953, 0.3368, 0.0138], ["N", 0.6633, 0.6699, 0.0142], ["N", 0.8301, 0.0035, 0.0143], ["N", 0.6618, 0.1707, 0.0147], ["N", 0.8303, 0.5033, 0.0146], ["N", 0.9971, 0.8375, 0.0137], ["N", 0.9971, 0.3365, 0.0139], ["Ga", 0.1662, 0.667, 0.0577], ["Ga", 0.3328, 0.0006, 0.0572], ["Ga", 0.1666, 0.1672, 0.0575], ["Ga", 0.3329, 0.5002, 0.0573], ["Ga", 0.4995, 0.8339, 0.0575], ["Ga", 0.4991, 0.3335, 0.0573], ["Ga", 0.6663, 0.6668, 0.0575], ["Ga", 0.8333, 0.0005, 0.0574], ["Ga", 0.6661, 0.1671, 0.0576], ["Ga", 0.8332, 0.5004, 0.0576], ["Ga", 0.9999, 0.834, 0.0571], ["Ga", 0.0, 0.3338, 0.0573], ["N", 0.0, 0.5, 0.0717], ["N", 0.1667, 0.8333, 0.0717], ["N", 0.0, 0.0, 0.0717], ["N", 0.1667, 0.3333, 0.0717], ["N", 0.3333, 0.6667, 0.0717], ["N", 0.3333, 0.1667, 0.0717], ["N", 0.5, 0.5, 0.0717], ["N", 0.6667, 0.8333, 0.0717], ["N", 0.5, 0.0, 0.0717], ["N", 0.6667, 0.3333, 0.0717], ["N", 0.8333, 0.6667, 0.0717], ["N", 0.8333, 0.1667, 0.0717], ["Ga", 0.0, 0.5, 0.1151], ["Ga", 0.1667, 0.8333, 0.1151], ["Ga", 0.0, 0.0, 0.1151], ["Ga", 0.1667, 0.3333, 0.1151], ["Ga", 0.3333, 0.6667, 0.1151], ["Ga", 0.3333, 0.1667, 0.1151], ["Ga", 0.5, 0.5, 0.1151], ["Ga", 0.6667, 0.8333, 0.1151], ["Ga", 0.5, 0.0, 0.1151], ["Ga", 0.6667, 0.3333, 0.1151], ["Ga", 0.8333, 0.6667, 0.1151], ["Ga", 0.8333, 0.1667, 0.1151], ["N", 0.1667, 0.6667, 0.1293], ["N", 0.3333, 1.0, 0.1293], ["N", 0.1667, 0.1667, 0.1293], ["N", 0.3333, 0.5, 0.1293], ["N", 0.5, 0.8333, 0.1293], ["N", 0.5, 0.3333, 0.1293], ["N", 0.6667, 0.6667, 0.1293], ["N", 0.8333, 1.0, 0.1293], ["N", 0.6667, 0.1667, 0.1293], ["N", 0.8333, 0.5, 0.1293], ["N", 0.0, 0.8333, 0.1293], ["N", 1.0, 0.3333, 0.1293], ["Ga", 0.1667, 0.6667, 0.1727], ["Ga", 0.3333, 1.0, 0.1727], ["Ga", 0.1667, 0.1667, 0.1727], ["Ga", 0.3333, 0.5, 0.1727], ["Ga", 0.5, 0.8333, 0.1727], ["Ga", 0.5, 0.3333, 0.1727], ["Ga", 0.6667, 0.6667, 0.1727], ["Ga", 0.8333, 1.0, 0.1727], ["Ga", 0.6667, 0.1667, 0.1727], ["Ga", 0.8333, 0.5, 0.1727], ["Ga", 0.0, 0.8333, 0.1727], ["Ga", 1.0, 0.3333, 0.1727], ["N", 0.0, 0.5, 0.1869], ["N", 0.1667, 0.8333, 0.1869], ["N", 0.0, 0.0, 0.1869], ["N", 0.1667, 0.3333, 0.1869], ["N", 0.3333, 0.6667, 0.1869], ["N", 0.3333, 0.1667, 0.1869], ["N", 0.5, 0.5, 0.1869], ["N", 0.6667, 0.8333, 0.1869], ["N", 0.5, 0.0, 0.1869], ["N", 0.6667, 0.3333, 0.1869], ["N", 0.8333, 0.6667, 0.1869], ["N", 0.8333, 0.1667, 0.1869], ["Ga", 0.0, 0.5, 0.2302], ["Ga", 0.1667, 0.8333, 0.2302], ["Ga", 0.0, 0.0, 0.2302], ["Ga", 0.1667, 0.3333, 0.2302], ["Ga", 0.3333, 0.6667, 0.2302], ["Ga", 0.3333, 0.1667, 0.2302], ["Ga", 0.5, 0.5, 0.2302], ["Ga", 0.6667, 0.8333, 0.2302], ["Ga", 0.5, 0.0, 0.2302], ["Ga", 0.6667, 0.3333, 0.2302], ["Ga", 0.8333, 0.6667, 0.2302], ["Ga", 0.8333, 0.1667, 0.2302], ["N", 0.1667, 0.6667, 0.2444], ["N", 0.3333, 1.0, 0.2444], ["N", 0.1667, 0.1667, 0.2444], ["N", 0.3333, 0.5, 0.2444], ["N", 0.5, 0.8333, 0.2444], ["N", 0.5, 0.3333, 0.2444], ["N", 0.6667, 0.6667, 0.2444], ["N", 0.8333, 1.0, 0.2444], ["N", 0.6667, 0.1667, 0.2444], ["N", 0.8333, 0.5, 0.2444], ["N", 0.0, 0.8333, 0.2444], ["N", 1.0, 0.3333, 0.2444], ["H", 0.3333, 1.0, 0.267], ["H", 0.1667, 0.1667, 0.267], ["H", 0.3333, 0.5, 0.267], ["H", 0.5, 0.8333, 0.267], ["H", 0.6667, 0.6667, 0.267], ["H", 0.6667, 0.1667, 0.267], ["H", 0.8333, 0.5, 0.267], ["H", 0.0, 0.8333, 0.267], ["H", 1.0, 0.3333, 0.267], ["O", 0.9918, 0.5225, 0.9594], ["Sc", 0.6538, 0.7532, 0.7584], ["Sm", 0.0481, 0.4853, 0.8097], ["O", 0.175, 0.343, 0.959], ["Sm", 0.6155, 0.703, 0.8655], ["O", 0.3294, 0.641, 0.6623], ["Sc", 0.3177, 0.5089, 0.936], ["O", 0.4506, 0.251, 0.7244], ["O", 0.0172, 0.9766, 0.6614], ["O", 0.7865, 0.8362, 0.9038], ["O", 0.6723, 0.5327, 0.9079], ["O", 0.6932, 0.4407, 0.7726], ["O", 0.9922, 0.6451, 0.9018], ["Sc", 0.8403, 0.3228, 0.6897], ["Sm", 0.8331, 0.022, 0.9332], ["O", 0.5937, 0.3221, 0.8469], ["O", 0.3246, 0.1346, 0.664], ["O", 0.3134, 0.8468, 0.9084], ["Sc", 0.6646, 0.1881, 0.9357], ["O", 0.6433, 0.6157, 0.727], ["O", 0.806, 0.6997, 0.8524], ["Sm", 0.49, 0.4103, 0.7578], ["O", 0.3395, 0.9205, 0.7824], ["Sc", 0.4299, 0.3306, 0.8257], ["O", 0.0992, 0.9711, 0.7915], ["O", 0.1774, 0.3225, 0.6626], ["O", 0.8286, 0.6519, 0.6621], ["O", 0.4795, 0.156, 0.9119], ["O", 0.1116, 0.8451, 0.8445], ["Sm", 0.2277, 0.4293, 0.8701], ["O", 0.4762, 0.7795, 0.7734], ["O", 0.1118, 0.0932, 0.7154], ["Sc", 0.8784, 0.1409, 0.8625], ["O", 0.2377, 0.599, 0.8391], ["O", 0.5418, 0.7876, 0.8313], ["O", 0.0116, 0.1491, 0.7691], ["O", 0.8416, 0.7805, 0.7724], ["Sm", 0.9382, 0.743, 0.8125], ["O", 0.6197, 0.0929, 0.7777], ["Sc", 0.1519, 0.1766, 0.9313], ["O", 0.3195, 0.1745, 0.9579], ["O", 0.3015, 0.4244, 0.7258], ["Sc", 0.9847, 0.6539, 0.6846], ["O", 0.0055, 0.8041, 0.7168], ["O", 0.9249, 0.0065, 0.8448], ["O", 0.2036, 0.5543, 0.9043], ["O", 0.32, 0.6725, 0.959], ["O", 0.8855, 0.5143, 0.828], ["O", 0.1699, 0.8158, 0.6637], ["Sc", 0.9953, 0.9665, 0.7512], ["O", 0.69, 0.3211, 0.6622], ["Sm", 0.3252, 0.3028, 0.6907], ["Sm", 0.2226, 0.7524, 0.8666], ["Sm", 0.4898, 0.8447, 0.9301], ["O", 0.2672, 0.1614, 0.8392], ["Sm", 0.9847, 0.9003, 0.8799], ["O", 0.4992, 0.6684, 0.9088], ["Sm", 0.8894, 0.0308, 0.6875], ["O", 0.308, 0.3532, 0.9081], ["O", 0.5042, 0.9907, 0.6606], ["O", 0.6619, 0.3494, 0.9591], ["O", 0.4939, 0.514, 0.9582], ["O", 0.815, 0.6614, 0.9593], ["Sc", 0.1547, 0.3518, 0.7562], ["O", 0.9935, 0.1496, 0.9003], ["O", 0.872, 0.4988, 0.7112], ["O", 0.1731, 0.8326, 0.9594], ["Sm", 0.5221, 0.1613, 0.6877], ["Sc", 0.6639, 0.646, 0.6825], ["O", 0.6589, 0.8389, 0.9592], ["Sm", 0.3538, 0.8196, 0.6863], ["Sc", 0.27, 0.0007, 0.8157], ["Sc", 0.4555, 0.0914, 0.7549], ["O", 0.162, 0.0184, 0.9091], ["O", 0.7145, 0.1344, 0.8393], ["Sc", 0.3013, 0.001, 0.934], ["O", 0.8058, 0.1705, 0.9602], ["O", 0.8501, 0.1725, 0.6628], ["Sc", 0.154, 0.9688, 0.691], ["O", 0.5009, 0.4811, 0.6644], ["O", 0.4929, 0.0131, 0.9589], ["Sm", 0.703, 0.298, 0.8042], ["O", 0.554, 0.5914, 0.7866], ["O", 0.3993, 0.952, 0.842], ["O", 0.2181, 0.5418, 0.777], ["O", 0.696, 0.8302, 0.6662], ["Sm", 0.8619, 0.6051, 0.7486], ["O", 0.0017, 0.036, 0.9597], ["O", 0.4315, 0.4989, 0.846], ["Sm", 0.0904, 0.151, 0.8134], ["Sc", 0.8344, 0.514, 0.9357], ["Sm", 0.5581, 0.1215, 0.8703], ["Sc", 0.2453, 0.7255, 0.7604], ["Sm", 0.1676, 0.4778, 0.6915], ["O", 0.0077, 0.4946, 0.6632], ["Sc", 0.672, 0.6824, 0.935], ["O", 0.7681, 0.3423, 0.9045], ["O", 0.6602, 0.036, 0.9046], ["O", 0.4489, 0.2081, 0.791], ["Sm", 0.7916, 0.501, 0.8704], ["Sm", 0.49, 0.3462, 0.9272], ["O", 0.993, 0.3062, 0.7194], ["Sc", 0.403, 0.6067, 0.806], ["O", 0.0501, 0.6658, 0.7796], ["O", 0.0434, 0.3009, 0.8413], ["O", 0.2051, 0.6642, 0.7183], ["O", 0.6871, 0.1793, 0.717], ["Sc", 0.1446, 0.6667, 0.9335], ["O", 0.8969, 0.323, 0.783], ["O", 0.2895, 0.3476, 0.791], ["Sc", 0.5186, 0.9281, 0.8069], ["O", 0.354, 0.9744, 0.7176], ["O", 0.8023, 0.9489, 0.734], ["Sm", 0.8161, 0.1549, 0.7512]]}, "structure_after_r2scan": {"lattice_angstrom": [[9.567, 5.524, 0.0], [-9.567, 5.524, 0.0], [0.0, 0.0, 45.119]], "sites_fractional": [["Ga", 0.9997, 0.4957, 0.6192], ["Ga", 0.1681, 0.8266, 0.6218], ["Ga", 0.0022, 0.9909, 0.6208], ["Ga", 0.1609, 0.326, 0.6212], ["Ga", 0.3321, 0.6582, 0.6213], ["Ga", 0.327, 0.1564, 0.6209], ["Ga", 0.4943, 0.49, 0.6224], ["Ga", 0.6653, 0.8311, 0.624], ["Ga", 0.5, 0.9972, 0.6189], ["Ga", 0.6708, 0.332, 0.6206], ["Ga", 0.8292, 0.6613, 0.6205], ["Ga", 0.8322, 0.1647, 0.6202], ["N", 0.1685, 0.6626, 0.6068], ["N", 0.3297, 0.9935, 0.6066], ["N", 0.1645, 0.1615, 0.6069], ["N", 0.3308, 0.4917, 0.6074], ["N", 0.5, 0.8277, 0.6078], ["N", 0.4977, 0.3254, 0.6082], ["N", 0.6612, 0.6617, 0.6085], ["N", 0.8334, 0.9945, 0.6084], ["N", 0.6666, 0.1641, 0.606], ["N", 0.8334, 0.4984, 0.6062], ["N", 0.9999, 0.824, 0.607], ["N", 0.9989, 0.3296, 0.6061], ["Ga", 0.1673, 0.6669, 0.5641], ["Ga", 0.3323, 0.9991, 0.5638], ["Ga", 0.1665, 0.1664, 0.5641], ["Ga", 0.333, 0.4989, 0.5644], ["Ga", 0.5004, 0.8321, 0.5645], ["Ga", 0.4996, 0.3324, 0.5647], ["Ga", 0.6656, 0.6664, 0.5649], ["Ga", 0.833, 0.9989, 0.5648], ["Ga", 0.667, 0.1668, 0.5636], ["Ga", 0.8334, 0.5001, 0.5636], ["Ga", 0.0004, 0.832, 0.5641], ["Ga", 0.0002, 0.3329, 0.5636], ["N", 0.0, 0.5, 0.5501], ["N", 0.1667, 0.8333, 0.5501], ["N", 0.0, 0.0, 0.5501], ["N", 0.1667, 0.3333, 0.5501], ["N", 0.3333, 0.6667, 0.5501], ["N", 0.3333, 0.1667, 0.5501], ["N", 0.5, 0.5, 0.5501], ["N", 0.6667, 0.8333, 0.5501], ["N", 0.5, 0.0, 0.5501], ["N", 0.6667, 0.3333, 0.5501], ["N", 0.8333, 0.6667, 0.5501], ["N", 0.8333, 0.1667, 0.5501], ["Ga", 0.0, 0.5, 0.5067], ["Ga", 0.1667, 0.8333, 0.5067], ["Ga", 0.0, 0.0, 0.5067], ["Ga", 0.1667, 0.3333, 0.5067], ["Ga", 0.3333, 0.6667, 0.5067], ["Ga", 0.3333, 0.1667, 0.5067], ["Ga", 0.5, 0.5, 0.5067], ["Ga", 0.6667, 0.8333, 0.5067], ["Ga", 0.5, 0.0, 0.5067], ["Ga", 0.6667, 0.3333, 0.5067], ["Ga", 0.8333, 0.6667, 0.5067], ["Ga", 0.8333, 0.1667, 0.5067], ["N", 0.1667, 0.6667, 0.4925], ["N", 0.3333, 1.0, 0.4925], ["N", 0.1667, 0.1667, 0.4925], ["N", 0.3333, 0.5, 0.4925], ["N", 0.5, 0.8333, 0.4925], ["N", 0.5, 0.3333, 0.4925], ["N", 0.6667, 0.6667, 0.4925], ["N", 0.8333, 1.0, 0.4925], ["N", 0.6667, 0.1667, 0.4925], ["N", 0.8333, 0.5, 0.4925], ["N", 0.0, 0.8333, 0.4925], ["N", 1.0, 0.3333, 0.4925], ["Ga", 0.1667, 0.6667, 0.4492], ["Ga", 0.3333, 1.0, 0.4492], ["Ga", 0.1667, 0.1667, 0.4492], ["Ga", 0.3333, 0.5, 0.4492], ["Ga", 0.5, 0.8333, 0.4492], ["Ga", 0.5, 0.3333, 0.4492], ["Ga", 0.6667, 0.6667, 0.4492], ["Ga", 0.8333, 1.0, 0.4492], ["Ga", 0.6667, 0.1667, 0.4492], ["Ga", 0.8333, 0.5, 0.4492], ["Ga", 0.0, 0.8333, 0.4492], ["Ga", 1.0, 0.3333, 0.4492], ["N", 0.0, 0.5, 0.435], ["N", 0.1667, 0.8333, 0.435], ["N", 0.0, 0.0, 0.435], ["N", 0.1667, 0.3333, 0.435], ["N", 0.3333, 0.6667, 0.435], ["N", 0.3333, 0.1667, 0.435], ["N", 0.5, 0.5, 0.435], ["N", 0.6667, 0.8333, 0.435], ["N", 0.5, 0.0, 0.435], ["N", 0.6667, 0.3333, 0.435], ["N", 0.8333, 0.6667, 0.435], ["N", 0.8333, 0.1667, 0.435], ["Ga", 0.0, 0.5, 0.3916], ["Ga", 0.1667, 0.8333, 0.3916], ["Ga", 0.0, 0.0, 0.3916], ["Ga", 0.1667, 0.3333, 0.3916], ["Ga", 0.3333, 0.6667, 0.3916], ["Ga", 0.3333, 0.1667, 0.3916], ["Ga", 0.5, 0.5, 0.3916], ["Ga", 0.6667, 0.8333, 0.3916], ["Ga", 0.5, 0.0, 0.3916], ["Ga", 0.6667, 0.3333, 0.3916], ["Ga", 0.8333, 0.6667, 0.3916], ["Ga", 0.8333, 0.1667, 0.3916], ["N", 0.1667, 0.6667, 0.3774], ["N", 0.3333, 1.0, 0.3774], ["N", 0.1667, 0.1667, 0.3774], ["N", 0.3333, 0.5, 0.3774], ["N", 0.5, 0.8333, 0.3774], ["N", 0.5, 0.3333, 0.3774], ["N", 0.6667, 0.6667, 0.3774], ["N", 0.8333, 1.0, 0.3774], ["N", 0.6667, 0.1667, 0.3774], ["N", 0.8333, 0.5, 0.3774], ["N", 0.0, 0.8333, 0.3774], ["N", 1.0, 0.3333, 0.3774], ["H", 0.3333, 1.0, 0.3548], ["H", 0.1667, 0.1667, 0.3548], ["H", 0.3333, 0.5, 0.3548], ["H", 0.5, 0.8333, 0.3548], ["H", 0.6667, 0.6667, 0.3548], ["H", 0.6667, 0.1667, 0.3548], ["H", 0.8333, 0.5, 0.3548], ["H", 0.0, 0.8333, 0.3548], ["H", 1.0, 0.3333, 0.3548], ["Ga", 0.999, 0.5043, 0.0006], ["Ga", 0.165, 0.8359, 0.0006], ["Ga", 0.0023, 0.0067, 0.0007], ["Ga", 0.1646, 0.3362, 0.0001], ["Ga", 0.3308, 0.6718, 0.0012], ["Ga", 0.3306, 0.1721, 0.0005], ["Ga", 0.4988, 0.5057, 0.0007], ["Ga", 0.6657, 0.8382, 0.0019], ["Ga", 0.4987, 0.0063, 0.0008], ["Ga", 0.666, 0.3399, 0.0013], ["Ga", 0.8334, 0.6717, 0.0008], ["Ga", 0.8306, 0.1736, 0.0016], ["N", 0.1649, 0.6698, 0.0151], ["N", 0.3313, 0.005, 0.0144], ["N", 0.1669, 0.1724, 0.0153], ["N", 0.3319, 0.5049, 0.0144], ["N", 0.4984, 0.8385, 0.0145], ["N", 0.4983, 0.3384, 0.0142], ["N", 0.666, 0.671, 0.0148], ["N", 0.8333, 0.0058, 0.0145], ["N", 0.6636, 0.1724, 0.0153], ["N", 0.8331, 0.5048, 0.0149], ["N", 0.9996, 0.8383, 0.0143], ["N", 0.9996, 0.3383, 0.0144], ["Ga", 0.1663, 0.6669, 0.0578], ["Ga", 0.333, 0.0007, 0.0574], ["Ga", 0.1669, 0.1676, 0.0578], ["Ga", 0.333, 0.5004, 0.0575], ["Ga", 0.4996, 0.834, 0.0577], ["Ga", 0.4996, 0.3338, 0.0575], ["Ga", 0.6666, 0.6669, 0.0578], ["Ga", 0.8338, 0.0009, 0.0576], ["Ga", 0.6661, 0.1673, 0.058], ["Ga", 0.8335, 0.5006, 0.0578], ["Ga", 0.0001, 0.834, 0.0575], ["Ga", 0.0005, 0.3343, 0.0575], ["N", 0.0, 0.5, 0.0717], ["N", 0.1667, 0.8333, 0.0717], ["N", 0.0, 0.0, 0.0717], ["N", 0.1667, 0.3333, 0.0717], ["N", 0.3333, 0.6667, 0.0717], ["N", 0.3333, 0.1667, 0.0717], ["N", 0.5, 0.5, 0.0717], ["N", 0.6667, 0.8333, 0.0717], ["N", 0.5, 0.0, 0.0717], ["N", 0.6667, 0.3333, 0.0717], ["N", 0.8333, 0.6667, 0.0717], ["N", 0.8333, 0.1667, 0.0717], ["Ga", 0.0, 0.5, 0.1151], ["Ga", 0.1667, 0.8333, 0.1151], ["Ga", 0.0, 0.0, 0.1151], ["Ga", 0.1667, 0.3333, 0.1151], ["Ga", 0.3333, 0.6667, 0.1151], ["Ga", 0.3333, 0.1667, 0.1151], ["Ga", 0.5, 0.5, 0.1151], ["Ga", 0.6667, 0.8333, 0.1151], ["Ga", 0.5, 0.0, 0.1151], ["Ga", 0.6667, 0.3333, 0.1151], ["Ga", 0.8333, 0.6667, 0.1151], ["Ga", 0.8333, 0.1667, 0.1151], ["N", 0.1667, 0.6667, 0.1293], ["N", 0.3333, 1.0, 0.1293], ["N", 0.1667, 0.1667, 0.1293], ["N", 0.3333, 0.5, 0.1293], ["N", 0.5, 0.8333, 0.1293], ["N", 0.5, 0.3333, 0.1293], ["N", 0.6667, 0.6667, 0.1293], ["N", 0.8333, 1.0, 0.1293], ["N", 0.6667, 0.1667, 0.1293], ["N", 0.8333, 0.5, 0.1293], ["N", 0.0, 0.8333, 0.1293], ["N", 1.0, 0.3333, 0.1293], ["Ga", 0.1667, 0.6667, 0.1727], ["Ga", 0.3333, 1.0, 0.1727], ["Ga", 0.1667, 0.1667, 0.1727], ["Ga", 0.3333, 0.5, 0.1727], ["Ga", 0.5, 0.8333, 0.1727], ["Ga", 0.5, 0.3333, 0.1727], ["Ga", 0.6667, 0.6667, 0.1727], ["Ga", 0.8333, 1.0, 0.1727], ["Ga", 0.6667, 0.1667, 0.1727], ["Ga", 0.8333, 0.5, 0.1727], ["Ga", 0.0, 0.8333, 0.1727], ["Ga", 1.0, 0.3333, 0.1727], ["N", 0.0, 0.5, 0.1869], ["N", 0.1667, 0.8333, 0.1869], ["N", 0.0, 0.0, 0.1869], ["N", 0.1667, 0.3333, 0.1869], ["N", 0.3333, 0.6667, 0.1869], ["N", 0.3333, 0.1667, 0.1869], ["N", 0.5, 0.5, 0.1869], ["N", 0.6667, 0.8333, 0.1869], ["N", 0.5, 0.0, 0.1869], ["N", 0.6667, 0.3333, 0.1869], ["N", 0.8333, 0.6667, 0.1869], ["N", 0.8333, 0.1667, 0.1869], ["Ga", 0.0, 0.5, 0.2302], ["Ga", 0.1667, 0.8333, 0.2302], ["Ga", 0.0, 0.0, 0.2302], ["Ga", 0.1667, 0.3333, 0.2302], ["Ga", 0.3333, 0.6667, 0.2302], ["Ga", 0.3333, 0.1667, 0.2302], ["Ga", 0.5, 0.5, 0.2302], ["Ga", 0.6667, 0.8333, 0.2302], ["Ga", 0.5, 0.0, 0.2302], ["Ga", 0.6667, 0.3333, 0.2302], ["Ga", 0.8333, 0.6667, 0.2302], ["Ga", 0.8333, 0.1667, 0.2302], ["N", 0.1667, 0.6667, 0.2444], ["N", 0.3333, 1.0, 0.2444], ["N", 0.1667, 0.1667, 0.2444], ["N", 0.3333, 0.5, 0.2444], ["N", 0.5, 0.8333, 0.2444], ["N", 0.5, 0.3333, 0.2444], ["N", 0.6667, 0.6667, 0.2444], ["N", 0.8333, 1.0, 0.2444], ["N", 0.6667, 0.1667, 0.2444], ["N", 0.8333, 0.5, 0.2444], ["N", 0.0, 0.8333, 0.2444], ["N", 1.0, 0.3333, 0.2444], ["H", 0.3333, 1.0, 0.267], ["H", 0.1667, 0.1667, 0.267], ["H", 0.3333, 0.5, 0.267], ["H", 0.5, 0.8333, 0.267], ["H", 0.6667, 0.6667, 0.267], ["H", 0.6667, 0.1667, 0.267], ["H", 0.8333, 0.5, 0.267], ["H", 0.0, 0.8333, 0.267], ["H", 1.0, 0.3333, 0.267], ["O", 0.9964, 0.5241, 0.9599], ["Sc", 0.6434, 0.7524, 0.7577], ["Sm", 0.0386, 0.4877, 0.8105], ["O", 0.1754, 0.3418, 0.9596], ["Sm", 0.6092, 0.7056, 0.8655], ["O", 0.3249, 0.6433, 0.6619], ["Sc", 0.321, 0.5105, 0.9372], ["O", 0.4299, 0.2444, 0.7252], ["O", 0.0123, 0.9682, 0.6607], ["O", 0.7828, 0.8402, 0.9052], ["O", 0.6841, 0.5425, 0.9092], ["O", 0.6719, 0.4195, 0.7668], ["O", 1.0, 0.6457, 0.9019], ["Sc", 0.8324, 0.3196, 0.687], ["Sm", 0.8449, 0.0313, 0.9351], ["O", 0.5784, 0.3185, 0.8477], ["O", 0.3081, 0.1325, 0.6623], ["O", 0.318, 0.8528, 0.9087], ["Sc", 0.6703, 0.194, 0.9361], ["O", 0.6195, 0.6131, 0.7258], ["O", 0.8026, 0.7023, 0.8542], ["Sm", 0.463, 0.4088, 0.7586], ["O", 0.3272, 0.9227, 0.7819], ["Sc", 0.4098, 0.3254, 0.8275], ["O", 0.0881, 0.9718, 0.7902], ["O", 0.1484, 0.3151, 0.6618], ["O", 0.8149, 0.6508, 0.662], ["O", 0.4847, 0.1536, 0.9144], ["O", 0.1023, 0.8477, 0.8437], ["Sm", 0.2054, 0.4094, 0.8719], ["O", 0.4758, 0.7876, 0.772], ["O", 0.1092, 0.0882, 0.714], ["Sc", 0.8485, 0.1267, 0.8638], ["O", 0.2288, 0.5888, 0.8404], ["O", 0.5202, 0.7859, 0.8315], ["O", 0.0035, 0.1418, 0.7659], ["O", 0.8316, 0.7796, 0.7696], ["Sm", 0.9217, 0.7464, 0.8116], ["O", 0.601, 0.0943, 0.7759], ["Sc", 0.1617, 0.1778, 0.9324], ["O", 0.3244, 0.1765, 0.9592], ["O", 0.2785, 0.4212, 0.7281], ["Sc", 0.9793, 0.6583, 0.6817], ["O", 0.9978, 0.8004, 0.7151], ["O", 0.8938, 0.9955, 0.8441], ["O", 0.2064, 0.555, 0.9061], ["O", 0.3237, 0.6748, 0.9598], ["O", 0.8593, 0.511, 0.8236], ["O", 0.1677, 0.8111, 0.6635], ["Sc", 0.988, 0.9608, 0.7492], ["O", 0.6929, 0.3377, 0.6609], ["Sm", 0.2991, 0.2985, 0.691], ["Sm", 0.2127, 0.7495, 0.8673], ["Sm", 0.4991, 0.8494, 0.9296], ["O", 0.2432, 0.1574, 0.8408], ["Sm", 0.9891, 0.9164, 0.88], ["O", 0.4993, 0.6608, 0.9108], ["Sm", 0.8987, 0.046, 0.6867], ["O", 0.3074, 0.3527, 0.9094], ["O", 0.4933, 0.9999, 0.6588], ["O", 0.6697, 0.3536, 0.96], ["O", 0.4977, 0.5178, 0.9595], ["O", 0.8207, 0.6651, 0.9602], ["Sc", 0.1227, 0.3511, 0.7567], ["O", 0.0034, 0.1459, 0.8986], ["O", 0.9068, 0.5026, 0.7107], ["O", 0.1762, 0.833, 0.9603], ["Sm", 0.5127, 0.1774, 0.6856], ["Sc", 0.6495, 0.6472, 0.6819], ["O", 0.665, 0.8412, 0.9608], ["Sm", 0.3977, 0.8298, 0.6898], ["Sc", 0.2553, 0.0017, 0.8151], ["Sc", 0.4358, 0.0924, 0.754], ["O", 0.1763, 0.0256, 0.9098], ["O", 0.6933, 0.1193, 0.8368], ["Sc", 0.3067, 0.0026, 0.9361], ["O", 0.8099, 0.1799, 0.9615], ["O", 0.8367, 0.1733, 0.6604], ["Sc", 0.1577, 0.9621, 0.6906], ["O", 0.4907, 0.4775, 0.6639], ["O", 0.4992, 0.0167, 0.96], ["Sm", 0.6858, 0.2963, 0.8034], ["O", 0.5509, 0.5967, 0.7887], ["O", 0.3825, 0.9483, 0.8401], ["O", 0.2146, 0.5514, 0.7773], ["O", 0.6716, 0.8274, 0.666], ["Sm", 0.8549, 0.5973, 0.7469], ["O", 0.014, 0.0337, 0.9607], ["O", 0.4217, 0.4956, 0.8472], ["Sm", 0.0653, 0.1506, 0.8129], ["Sc", 0.8404, 0.5193, 0.9364], ["Sm", 0.5384, 0.1121, 0.87], ["Sc", 0.2382, 0.7312, 0.7606], ["Sm", 0.1498, 0.488, 0.692], ["O", 0.9967, 0.4969, 0.6599], ["Sc", 0.6771, 0.6868, 0.9363], ["O", 0.7717, 0.3467, 0.9058], ["O", 0.6753, 0.0486, 0.9021], ["O", 0.4266, 0.2068, 0.7923], ["Sm", 0.7919, 0.5023, 0.8704], ["Sm", 0.4966, 0.3515, 0.927], ["O", 0.9769, 0.2859, 0.7168], ["Sc", 0.3895, 0.6026, 0.8072], ["O", 0.0424, 0.6686, 0.7786], ["O", 0.0072, 0.2935, 0.8434], ["O", 0.2179, 0.6801, 0.7188], ["O", 0.6776, 0.1765, 0.7137], ["Sc", 0.1503, 0.6682, 0.9347], ["O", 0.9119, 0.3207, 0.7798], ["O", 0.271, 0.356, 0.7946], ["Sc", 0.5071, 0.9297, 0.806], ["O", 0.3447, 0.9767, 0.7162], ["O", 0.7903, 0.9386, 0.7319], ["Sm", 0.7946, 0.1386, 0.7494]]}, "definitions": "The barrier for holes is the channel's valence edge less the insulator's, and that for electrons is the insulator's conduction edge less the channel's. By our own rule, the glass's valence edge passes over one filled level for every 20 anions, which in oxides usually puts it 0.2 to 0.7 eV under the highest, and with nitrogen can put it further. Its conduction edge passes over up to as many empty levels that are spread over fewer than ten atoms.", "run_times": ["r²SCAN and HSE06 on the channel's crystal in our DFT code (4 atoms): 11 s on 16 vCPUs (Intel Xeon).", "melt, quench and vibrations of the glass with PET-MAD, 6 runs (100 atoms): 1,790 to 2,285 s each on 4 vCPUs (AMD EPYC).", "r²SCAN relaxation of the glass in our DFT code, 6 runs (100 atoms): 127 to 867 s each on 16 vCPUs (AMD EPYC, Intel Xeon).", "levels of the glass in our DFT code, once with HSE06 and twice with dielectric-dependent PBE0, 6 runs (100 atoms): 235 to 692 s each on 16 vCPUs (AMD EPYC, Intel Xeon).", "melt and quench of the insulator on the channel with PET-MAD, 10 runs (282 atoms): 685 to 1,820 s each on 16 vCPUs (AMD EPYC, Intel Xeon).", "r²SCAN relaxation of the stack in our DFT code, 10 runs (372 atoms): 380 to 919 s each on 16 vCPUs (AMD EPYC, Intel Xeon)."]}